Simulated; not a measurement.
{"formula": "AuGe2S2", "space_group": "C2/m", "property": "Seebeck coefficient against doping and temperature", "of": {"carriers": "electrons"}, "method": {"name": "Boltzmann equation at a constant relaxation time, on HSE06's bands with spin–orbit coupling, as our own script fitted them to its levels and r²SCAN's", "program": "The DFT code and BoltzTraP2 26.3.1", "known_error": "In our tests on five undoped semimetals at 300 K, it had the wrong sign in two, and missed the measured coefficients by 8 to 79 μV/K, while it gave another, Fe₂VAl, a false gap of about 1 eV. In later tests with the DFT code on ScAs and WSi₂, whose bands overlap by over 1 eV, it had the right signs, and missed their small coefficients by up to 7 μV/K. Our only test on a doped crystal whose bands overlap by over 0.1 eV in r²SCAN was Cu₃SbSe₄, which is really a semiconductor, and there it missed measured coefficients by up to 370 μV/K. Our checks add no k-points between the lines that a note describes, so a value can occasionally be off by several times what they show, above all where many bands cross near an edge, as in a supercell."}, "notes": ["Each mass is that of one parabolic band with as many electrons and the same conductivity or Seebeck coefficient. Those are of the electrons alone, and count the undoped crystal's own among them.", "While one sign of carrier conducts, the coefficient depends on how the relaxation time changes with energy, and not on its length. The second set of values has scattering in proportion to the density of states, which in doped crystals missed measurements by more, nearly always falling short, and sometimes had the wrong sign. Among undoped semimetals it had the measured sign in CoSi, NbP, NbAs, TaAs and ScAs, but on r²SCAN's bands not in Fe₂VAl.", "Doping only moves the Fermi level in the static crystal's bands, which is crude at 10²¹ per cm³. Phonon drag and polarons are left out, and whether the crystal can be so doped or so heated isn't calculated."], "caution": "Some of these results are doubtful; see the notes after them.", "values": {"net_doping_per_cm3": [1e+18, 1e+19, 1e+20, 1e+21], "seebeck_coefficient_microvolt_per_K": {"300 K": [15, 15, 15, 8], "600 K": [22, 22, 22, 12], "900 K": [23, 23, 23, 12]}, "seebeck_coefficient_with_scattering_by_density_of_states_microvolt_per_K": {"300 K": [-18, -18, -21, -58], "600 K": [-47, -48, -52, -63], "900 K": [-57, -57, -59, -48]}, "seebeck_coefficient_by_axis_microvolt_per_K": {"best conducting": {"300 K": [15, 15, 15, 3], "600 K": [21, 21, 21, 7], "900 K": [23, 22, 22, 11]}, "second": {"300 K": [13, 13, 13, 18], "600 K": [21, 21, 22, 21], "900 K": [21, 21, 22, 12]}, "third": {"300 K": [34, 34, 36, 80], "600 K": [58, 58, 62, 76], "900 K": [65, 65, 67, 48]}}, "conductivity_over_relaxation_time_1e18_per_ohm_m_s": {"300 K": [130, 130, 120, 100], "600 K": [120, 120, 120, 110], "900 K": [120, 120, 120, 110]}, "conductivity_over_relaxation_time_by_axis_1e18_per_ohm_m_s": {"best conducting": {"300 K": [260, 260, 250, 220], "600 K": [260, 260, 250, 220], "900 K": [260, 260, 250, 230]}, "second": {"300 K": [110, 110, 110, 86], "600 K": [110, 110, 100, 86], "900 K": [100, 100, 100, 89]}, "third": {"300 K": [11, 11, 11, 4.7], "600 K": [10, 10, 9.9, 5.1], "900 K": [9.6, 9.6, 9.3, 6.0]}}, "undoped_seebeck_coefficient_microvolt_per_K": {"300 K": 15, "600 K": 22, "900 K": 23}, "undoped_seebeck_coefficient_with_scattering_by_density_of_states_microvolt_per_K": {"300 K": -18, "600 K": -47, "900 K": -57}, "undoped_seebeck_coefficient_by_axis_microvolt_per_K": {"best conducting": {"300 K": 15, "600 K": 21, "900 K": 23}, "second": {"300 K": 13, "600 K": 21, "900 K": 21}, "third": {"300 K": 33, "600 K": 58, "900 K": 65}}, "undoped_conductivity_over_relaxation_time_1e18_per_ohm_m_s": {"300 K": 130, "600 K": 120, "900 K": 120}, "undoped_conductivity_over_relaxation_time_by_axis_1e18_per_ohm_m_s": {"best conducting": {"300 K": 260, "600 K": 260, "900 K": 260}, "second": {"300 K": 110, "600 K": 110, "900 K": 100}, "third": {"300 K": 11, "600 K": 10, "900 K": 9.6}}, "undoped_carriers_of_each_sign_per_cm3": {"300 K": 1.1e+21, "600 K": 1.1e+21, "900 K": 1.1e+21}, "fermi_level_above_the_conduction_band_bottom_eV": {"300 K": [0.94, 0.94, 0.94, 1.04], "600 K": [0.95, 0.95, 0.95, 1.06], "900 K": [0.96, 0.96, 0.97, 1.09]}, "conductivity_mass_in_electron_masses": {"300 K": [0.42, 0.42, 0.42, 0.42], "600 K": [0.42, 0.42, 0.42, 0.42], "900 K": [0.42, 0.42, 0.42, 0.44]}, "seebeck_mass_in_electron_masses": {"300 K": [0.31, 0.31, 0.31, 0.44], "600 K": [0.33, 0.33, 0.33, 0.35], "900 K": [0.33, 0.33, 0.33, 0.33]}, "overlap_of_these_bands_eV": 1.16}, "structure": {"cell": {"a": 21.173, "b": 3.397, "c": 5.98, "beta": 102.07}, "sites": [["Au", "4i", 0.2251, 0, 0.3044], ["Ge", "4i", 0.1172, 0, 0.4096], ["Ge", "4i", 0.3133, 0, 0.0701], ["S", "4i", 0.1097, 0, 0.7981], ["S", "4i", 0.4491, 0, 0.7237]], "relaxed_in": "r²SCAN+rVV10", "starting_structure": "a calculated one from the Alexandria database"}, "ground_state": {"method": "r²SCAN+rVV10", "program": "dft", "energy_above_hull_meV_per_atom": 54, "magnetic_order": "none"}, "notes_on_the_results": {"notes": ["The bands are r²SCAN's, corrected by a fit to HSE06's own levels at 51 k-points. Near the edges the fit misses a point that is left out of it by about 8 meV, on average.", "The bands have an overlap of 1.16 eV. A narrow gap or an overlap can change much with the method, and these results with it. HSE06 was made self-consistent on a thin k-mesh, which can widen a narrow gap by about 0.05 eV.", "Within 0.3 eV of their bottom, the conduction bands have minima at the zone-boundary point k = (0.5, 0.5, −0.5) (2 valleys). Here k is in the reciprocal axes of the conventional cell. Valleys with a barrier of under 15 meV between them count as one. Where two bands cross, the interpolation can make the crossing look like a valley.", "The sums count the calculated bands' states within 1.2 eV of the band edges, with BoltzTraP2's limit on the Fermi function's argument (fd._FD_XMAX) set to 60. For the second set, our script finds the mean squared velocity at each energy in bins of 0.005 meV, on up to eight randomly shifted k-meshes.", "BoltzTraP2 interpolated the bands from 2,323 k-points that symmetry leaves distinct, and misses further points in and around the overlap by about 2 meV. The crystal's lattice planes lie up to 10.4 Å apart, so each k-point near a band edge was put on a line of 16 across the zone, at right angles to those planes. As a check, the sums were repeated with lines of half as many, and with a Fourier series that is smoother from one line to the next, and on a coarser mesh of the interpolated bands, each time with other random shifts. That changes the given tables of Seebeck coefficients and conductivities by 2% or less, with a coefficient's size taken as at least 86 μV/K and at most 500.", "If the real crystal has a gap, even HSE06 may leave it too narrow or closed, since the structure was relaxed without one, which can move the bonds that set it.", "The undoped crystal's own electrons and holes change the coefficient by 10 μV/K or more up to 10²¹ per cm³ at 300 K, up to 10²¹ at 600 K and up to 10²¹ at 900 K, and the second set's often at heavier doping and lower temperature too. Those values, of which some even have their sign reversed, hang on the overlap, and on giving electrons and holes the same relaxation time.", "The undoped values hang on the overlap, and the coefficient above all on the assumption that electrons and holes have the same relaxation time. At 300, 600 and 900 K the two sets disagree even in its sign, so the bands alone don't settle it.", "The values without an axis are for grains of all orientations side by side. In so low a symmetry the axes are the conductivity's principal ones, which are found anew at each doping and temperature. It can conduct under 5% as well along the third as it does at best, so the coefficient there is of little use, and a few carriers of the other sign can set it.", "No doping that was calculated gives the coefficient the carriers' own sign, so they have no power factor."]}, "run_times": {"this_property": ["r²SCAN single point (10 atoms, 48 k-points): 8 s on 4 vCPUs (AMD EPYC).", "r²SCAN single point (10 atoms, 480 k-points): 14 s on 16 vCPUs (AMD EPYC).", "r²SCAN single point with band energies (10 atoms, 225 k-points, bands at 314 k-points): 19 s on 16 vCPUs (AMD EPYC).", "r²SCAN+SOC single point with band energies, 12 runs (10 atoms, 288 k-points): from 17 s (bands at 64 k-points) to 92 s (bands at 99 k-points) on 16 vCPUs, summing to 9.5 min.", "Gaussian-process model of a hybrid's correction to the bands, 4 runs: 1 to 2 s each on 4 vCPUs (AMD EPYC), summing to 5 s.", "HSE06+SOC single point with band energies, 3 runs (10 atoms, 25 k-points, light settings): from 74 s (bands at 18 k-points) to 91 s (bands at 12 k-points) on 16 vCPUs (Intel Xeon), summing to 4.0 min.", "r²SCAN+SOC single point with band energies, 13 runs (10 atoms, 288 k-points): from 44 s (bands at 126 k-points) to 2.4 min (bands at 125 k-points) on 16 vCPUs (Intel Xeon), summing to 21 min.", "BoltzTraP2, band interpolation and Boltzmann transport, 2 runs (10 atoms, 8 bands, 2,323 irreducible k-points): 2.1 min each on 16 vCPUs.", "BoltzTraP2, band interpolation and Boltzmann transport, 2 runs (10 atoms, 8 bands): 73 s (1,234 irreducible k-points) and 96 s (2,323 irreducible k-points) on 4 vCPUs (AMD EPYC).", "BoltzTraP2, band interpolation and search for valleys (10 atoms, 8 bands, 701 irreducible k-points): 25 s on 4 vCPUs (AMD EPYC).", "Together these used 11 vCPU-hours."]}}